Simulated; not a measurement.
{"material": "CaNi2Si2", "structure_type": "space group I4/mmm", "space_group": "I4/mmm (139)", "method": "Plane-wave PAW DFT, on a perfect, fully ordered crystal. r²SCAN, PBEsol and RPBE each relaxed it at 0 K within its space group, and searched its primitive cell for a lower electronic or magnetic state. Each keeps its own lattice. The main method is r²SCAN, whose lattice and moments any further method takes, with no such search. Spin–orbit coupling is left out unless it's named. The linearised Boltzmann equation was solved with harmonic phonons and their couplings from density-functional perturbation theory. It leaves out thermal expansion, anharmonicity, defects, and scattering by other electrons or by spins. A mean resistivity is that of the mean conductivity. A mean free path is the Fermi surface's ρλ over the resistivity, unless it's weighted by the current.", "lab_check": "This method missed its lab check. At room temperature the main method differed from the measured phonon-limited resistivities of 10 compounds by a factor of 1.6 on average (7 too low). Studies of one compound can differ by 70%. It differed from 16 less certain values, most of which include defects' resistance, by a factor of 1.9 on average (15 too low).", "conventional_cell_by_method": {"r²SCAN": {"a_A": 3.9611, "c_A": 9.6457}, "PBEsol": {"a_A": 3.939, "c_A": 9.5932}, "RPBE": {"a_A": 4.0336, "c_A": 9.7532}}, "primitive_cell_in_r²SCAN": {"vectors_A": [[-1.9805, 1.9805, 4.8228], [1.9805, -1.9805, 4.8228], [1.9805, 1.9805, -4.8228]], "fractional_sites": [["Ca", 0.0, 0.0, 0.0], ["Ni", 0.75, 0.25, 0.5], ["Ni", 0.25, 0.75, 0.5], ["Si", 0.3691, 0.3691, 0.0], ["Si", 0.6309, 0.6309, 0.0]]}, "by_method": {"r²SCAN": {"resistivity_uohm_cm": {"295 K": {"along a": 13.5, "along c": 12.0, "mean": 13.0}, "373 K": {"along a": 17.6, "along c": 15.8, "mean": 16.9}, "673 K": {"along a": 32.7, "along c": 29.8, "mean": 31.7}}, "at_295_K": {"mean_free_path_nm": {"along a": 6.46, "along c": 9.43}, "current_weighted_mean_free_path_nm": {"along a": 7.16, "along c": 9.98}}, "on_the_0_K_Fermi_surface": {"electron_phonon_coupling": 0.34, "transport_coupling": {"along a": 0.398, "along c": 0.337}, "log_mean_phonon_meV": 20.6, "squared_plasma_energy_eV2": {"along a": 30.5, "along c": 29.8}}}, "PBEsol": {"resistivity_uohm_cm": {"295 K": {"along a": 12.9, "along c": 11.4, "mean": 12.4}, "373 K": {"along a": 16.8, "along c": 15.0, "mean": 16.2}, "673 K": {"along a": 31.4, "along c": 28.5, "mean": 30.3}}, "at_295_K": {"mean_free_path_nm": {"along a": 6.73, "along c": 9.68}, "current_weighted_mean_free_path_nm": {"along a": 7.45, "along c": 10.2}}, "on_the_0_K_Fermi_surface": {"electron_phonon_coupling": 0.315, "transport_coupling": {"along a": 0.364, "along c": 0.315}, "log_mean_phonon_meV": 20.3, "squared_plasma_energy_eV2": {"along a": 29.4, "along c": 29.2}}}, "RPBE": {"resistivity_uohm_cm": {"295 K": {"along a": 14.4, "along c": 12.6, "mean": 13.7}, "373 K": {"along a": 18.7, "along c": 16.5, "mean": 17.9}, "673 K": {"along a": 34.8, "along c": 31.2, "mean": 33.5}}, "at_295_K": {"mean_free_path_nm": {"along a": 6.32, "along c": 8.97}, "current_weighted_mean_free_path_nm": {"along a": 6.92, "along c": 9.43}}, "on_the_0_K_Fermi_surface": {"electron_phonon_coupling": 0.323, "transport_coupling": {"along a": 0.369, "along c": 0.324}, "log_mean_phonon_meV": 19.6, "squared_plasma_energy_eV2": {"along a": 27.2, "along c": 27.6}}}}, "mean_resistivity_at_295_K": {"range_across_methods_as_percent_of_their_mean": 11.0, "over_copper's_in_the_same_functional": {"r²SCAN": 7.82, "PBEsol": 7.62, "RPBE": 7.36}}, "convergence_in_r²SCAN_at_295_K": {"meshes": {"electrons": [20, 20, 20], "phonons": [4, 4, 4], "scattering": [16, 16, 16]}, "compared_with": "only a scattering mesh of half the divisions", "largest_change_of_the_resistivity_along_an_axis_percent": -0.5}, "run_times": ["r²SCAN relaxation of the crystal, with a search for lower electronic states, in the DFT code (5 atoms): 514 s on 32 vCPUs (AMD EPYC).", "PBEsol relaxation of the crystal, with a search for lower electronic states, in the DFT code (5 atoms): 306 s on 32 vCPUs (AMD EPYC 9755).", "RPBE relaxation of the crystal, with a search for lower electronic states, in the DFT code (5 atoms): 271 s on 32 vCPUs (Intel Xeon).", "r²SCAN phonons and phonon-limited resistivity, in the DFT code (5 atoms): 109 s on one H100.", "PBEsol phonons and phonon-limited resistivity, in the DFT code, 2 runs (5 atoms): 83 to 100 s each on one H100.", "RPBE phonons and phonon-limited resistivity, in the DFT code (5 atoms): 775 s on 32 vCPUs (AMD EPYC).", "r²SCAN phonons and phonon-limited resistivity, in the DFT code (5 atoms): 2,534 s on 32 vCPUs (Intel Xeon).", "RPBE phonons and phonon-limited resistivity, in the DFT code (5 atoms): 76 s on one H100."]}